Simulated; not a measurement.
{"film": "amorphous In–Ga–Zn oxide (In:Ga:Zn = 2:1:3)", "defect": "one H in an oxygen vacancy", "method": "Plane-wave PAW DFT in VASP 6.6.1, with the potentials In_d, Ga_d_GW, Zn, O and H, at 450 eV, in a periodic amorphous cell of about 72 metal atoms, made self-consistent at the one k-point (¼, ¼, ¼). Each run begins with a rough one in PBEsol, which in a charged cell gives a BRMIX warning, as it starts from neutral atoms. Every run is a single point at a structure that r²SCAN relaxed in our DFT code, in a cell that a learned potential had quenched. A defect's structure is a minimum from a search about one site. It needn't be the lowest there, nor its charge the stable one. The cell has one defect for about 100 O, and a uniform background cancels any charge. Its O are matched to the perfect film's by the least movement, which also names any vacant site, and a distance from the defect is from the nearest of that site and its H. r²SCAN and LAK are meta-GGAs, and HSE06 is a screened hybrid. A shift is a core electron's binding energy, as XPS sees it, less its element's mean in the perfect cell. An initial-state shift has no hole, and is that of the depth of r²SCAN's 1s level, for the metals too. A shift with the hole comes from the cost in total energy of taking an electron from one atom's O 1s, In 3d, Ga 2p or Zn 2p shell and out of the cell, while the valence electrons relax, without spin, and the atoms and the other core electrons are held. That cost less the 1s level's depth is set against its mean over eight O, or two atoms of that metal, drawn at random from the perfect cell, and the difference is added to the initial-state shift. A defect's cell is aligned with the perfect one on the levels of the half of the atoms that lie furthest from the defect. The atoms described are any hydroxyl's O, the nearest metal to any H on metal and, where electrons are trapped, the nearby metal or pair of metals whose spheres gain most s electrons in r²SCAN. Beside an H, those must also match the metals that hold the electrons in our DFT code. If that leaves no O or no metal, the most changed one is added, which is that within 4 Å whose 1s level the defect moves most, up or down. In, Ga and Zn count as bonded to O within 2.65, 2.35 and 2.5 Å, and to H within 2.45, 2.2 and 2.25, and H to O within 1.3.", "film's_making": "The film is modelled by 7 cubic, periodic and stoichiometric cells of 162 atoms, with no surface and no hydrogen of their own. A learned potential cooled each from a melt, at 10 K/ps from 1,900 to 700 K, at no pressure. 3 more of this film's cells were dropped for beginning to crystallise. r²SCAN relaxed the cells to zero pressure, though a cube keeps a shear stress of about 1 GPa, and aged them: it put a vacancy (neutral, and +2) or a proton at each O, or a hydride beside each metal atom, relaxed, undid that and relaxed again, and kept any form that was over 0.04 eV lower with no O–O or metal–metal bond. A wider search can still find lower ones. A sputtered or ALD film isn't made so, and its structure may differ.", "known_errors": "An initial-state shift can have the wrong sign beside a defect: in our first 450 or so defects, r²SCAN's hole added 0.4 to 1.0 eV at a hydroxyl, and took 0.3 to 1.0 eV from a metal with trapped electrons, 0.2 ± 0.1 from a hydride's metal and 0.1 ± 0.2 from an O beside a vacancy. Beside a charged defect that was alone, with no free carriers, the shifts would be roughly 0.2 eV higher for each positive charge and lower for each negative one, which can be 100% of them, and that isn't added. The few drawn atoms leave the zero of the shifts with a hole unsure by about 0.04 eV, or 8% of a shift of 0.5 eV. In five defects' cells, a cutoff of 600 eV or four k-points moved r²SCAN's shifts by at most 0.01 eV, or 2% of their mean size. Between gases, such shifts were within about 5% of those of PySCF with all electrons, though each metal had only two or three gases. No larger cell was tried, and no second code has repeated a film.", "lab_check": "Against hydroxyls' measured O 1s shifts in eight crystalline hydroxides and oxyhydroxides, r²SCAN's were 14% (0.16 eV) off on average, mostly too small, which passes our bar of 25%. LAK's and HSE06's were 12% off. In amorphous InGaZnO₄, ZnGa₂O₄ and ZnAl₂O₄, seven separations of O 1s from a metal's line, less the same in that metal's own oxide, were 92% (0.23 eV) off in r²SCAN, which misses that bar, though the sources themselves scatter by 0.1 to 0.3 eV. The shifts of metal–metal bonds in GaSe and InSe had the right sign and were 33% too small, but are too few for a test. No shift at a vacancy or a hydride was checked.", "series": "XPS shifts: single H atoms in oxygen vacancies in amorphous In–Ga–Zn oxide (In:Ga:Zn = 2:1:3)", "cell": {"name": "cell 3, site 135", "atoms_with_no_defect": "In24 Ga12 Zn36 O90", "side_Å": 12.69, "film's_density_g/cm³": 6.06}, "charge": "+1", "hydrogen_is": "H on metal", "metals_about_the_vacant_site_in_the_perfect_film": "In4", "atoms_within_4_Å_of_the_defect_or_described_below,_by_their_numbers_in_this_cell,_xyz_in_Å": "the vacant site: -0.16 0.22 -0.24; H 161: 0.00 0.00 0.00; In 2: 1.66 0.87 0.61; In 14: -1.15 -1.50 0.77; O 87: -0.96 1.52 -2.13; In 6: -0.01 -0.52 -2.56; O 155: -0.21 -2.23 -1.16; O 101: 0.18 2.48 1.03; O 88: 2.38 -1.19 0.61; In 20: -1.30 2.71 -0.41; Zn 38: -0.55 1.42 2.50; O 83: -2.93 -0.80 -0.20; O 136: -1.79 -0.12 2.36; O 144: 1.13 0.42 2.73; O 109: 1.94 2.26 -1.07; Zn 71: 1.77 -2.44 -0.80; O 139: 0.11 -2.58 2.00; O 102: 2.11 -0.97 -2.33; Zn 63: -3.31 0.64 1.14; O 157: -2.84 2.42 0.85; In 18: 0.81 2.64 -2.79; Zn 56: -3.23 -0.59 -2.11; In 3: 1.77 -1.66 2.89; O 77: -1.81 -1.06 -3.42", "atoms": [{"line": "O 1s of atom 87", "is": "the most changed O within 4 Å", "neighbours_(and_how_many_O_each_metal_has)": "Zn at 1.99 Å (4 O), In at 2.12 Å (4 O), In at 2.19 Å (6 O), In at 2.29 Å (5 O)", "from_the_defect_Å": 2.43, "in_the_perfect_film": "Zn at 1.90 Å (4 O), In at 2.08 Å (5 O), In at 2.15 Å (6 O), In at 2.28 Å (6 O)", "moved_from_there_Å": 0.23, "initial-state_shift_in_r²SCAN_eV": 0.65, "of_which_the_change_from_the_perfect_film_eV": 0.57, "shift_with_the_hole_eV": {"r²SCAN": 0.38, "LAK": 0.39, "HSE06": 0.41}}, {"line": "In 3d of atom 2", "is": "the nearest metal to an H on metal", "neighbours": "O at 2.13, 2.19, 2.19, 2.22 and 2.23 Å; H at 1.97 Å; nearest metal Zn at 2.96 Å", "from_the_defect_Å": 1.97, "in_the_perfect_film": "O at 2.13, 2.15, 2.19, 2.22, 2.24 and 2.25 Å; nearest metal Zn at 2.96 Å", "moved_from_there_Å": 0.05, "initial-state_shift_in_r²SCAN_eV": -0.04, "of_which_the_change_from_the_perfect_film_eV": 0.34, "shift_with_the_hole_eV": {"r²SCAN": -0.24, "LAK": -0.24, "HSE06": -0.25}}], "other_atoms_within_4_Å": {"columns": "the atom (and its neighbours), its distance from the defect in Å, its initial-state shift in r²SCAN, and the change in that from the perfect film, in eV", "rows": ["In 14 (5 O and 1 H, was 6 O) 2.04 0.06 0.35", "In 6 (5 O, was 6 O) 2.44 0.58 0.49", "O 155 (In2Zn2) 2.52 0.22 0.41", "O 101 (In2Zn2) 2.61 -0.39 0.27", "O 88 (In2GaZn) 2.73 -0.09 0.04", "In 20 (4 O, was 5 O) 2.75 0.44 0.53", "Zn 38 (4 O) 2.93 -0.18 0.02", "O 83 (InZn3) 2.95 0.08 0.18", "O 136 (In2Zn2) 2.97 0.17 0.12", "O 144 (In2Zn2) 2.98 -0.20 0.05", "O 109 (In2Zn2) 3.05 -0.26 0.19", "Zn 71 (5 O) 3.12 -0.15 0.09", "O 139 (In2Zn) 3.27 -0.44 0.09", "O 102 (InZn3) 3.29 0.09 0.12", "Zn 63 (4 O) 3.46 0.05 0.06", "O 157 (InZn2) 3.63 0.17 0.25", "In 18 (6 O) 3.65 -0.05 0.17", "Zn 56 (4 O) 3.68 -0.19 0.08", "In 3 (6 O) 3.77 -0.05 0.04", "O 77 (In2Zn) 3.81 -0.33 0.18"]}, "initial-state_shifts_in_r²SCAN_of_the_cell's_89_O": {"mean_change_from_the_perfect_film_of_the_12_within_4_Å_eV": 0.21, "greatest_eV": {"here": 0.74, "at_the_same_sites_in_the_perfect_film": 0.71}, "number_over_+0.8_eV": {"here": 0, "at_the_same_sites_in_the_perfect_film": 0}}, "rough_addition_to_the_shifts_beside_the_defect_if_it_were_alone,_with_no_background_or_free_carriers,_as_a_point_charge_in_the_film's_calculated_static_permittivity_eV": 0.18, "mean_seconds_for_one_hole_on_16_vCPUs,_with_the_last_two_starting_from_r²SCAN's_orbitals": {"the start in PBEsol": 194, "r²SCAN": 318, "LAK": 401, "HSE06": 2100}, "run_times": ["r²SCAN ground state, with core levels and field gradients, in VASP, 2 runs (162 atoms): 637 to 770 s each on 16 vCPUs (AMD EPYC, Intel Xeon).", "single points with a core hole in r²SCAN, then LAK, then HSE06, in VASP, 2 runs (162 atoms): 2,669 to 3,360 s each on 16 vCPUs (AMD EPYC, Intel Xeon).", "LAK ground state, with core levels and field gradients, in VASP (162 atoms): 841 s on 16 vCPUs (AMD EPYC).", "HSE06 ground state, with core levels and field gradients, in VASP (162 atoms): 4,208 s on 16 vCPUs (AMD EPYC)."]}